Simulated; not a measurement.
{"formula": "CrVO3", "space_group": "P1", "property": "band gap", "method": {"name": "HSE06, without phonons or spin–orbit coupling", "program": "dft", "known_error": "In our tests on 44 magnetic insulators of 3d metals, HSE06 missed the measured gap, mostly an edge of absorption, by 0.7 eV on average, and was usually too wide."}, "notes": ["Whether the gap is direct is judged in the zone of the magnetic cell, which is twice as large as the crystal's primitive cell and folds its bands.", "Excitations within a partly filled d shell can absorb light far below this gap.", "The remaining notes are on the crystal's structure and ground state.", "r²SCAN+U can choose the wrong magnetic order, or give one to a crystal that really has none."], "values": {"band_gap_eV": 2.62, "gap_type": "indirect, but nearly direct", "least_direct_gap_eV": 2.64, "sizes_of_the_largest_moments_within_atomic_spheres_μB": {"Cr": 2.43, "V": 1.51}}, "structure": {"cell": {"a": 5.01, "b": 5.405, "c": 8.647, "alpha": 105.05, "beta": 90.01, "gamma": 117.45}, "sites": [["Cr", "1a", 0, 0, 0], ["Cr", "1a", 0.0378, 0.0836, 0.348], ["Cr", "1a", 0.2909, 0.5869, 0.0986], ["Cr", "1a", 0.7918, 0.5848, 0.6015], ["V", "1a", 0.249, 0.491, 0.7481], ["V", "1a", 0.4911, 0.9882, 0.4987], ["V", "1a", 0.549, 0.0911, 0.8494], ["V", "1a", 0.7419, 0.4897, 0.2487], ["O", "1a", 0.1984, 0.7935, 0.297], ["O", "1a", 0.238, 0.7917, 0.6483], ["O", "1a", 0.2433, 0.7926, 0.9511], ["O", "1a", 0.2926, 0.2913, 0.2028], ["O", "1a", 0.295, 0.2969, 0.8993], ["O", "1a", 0.3358, 0.2959, 0.5481], ["O", "1a", 0.7103, 0.7925, 0.8001], ["O", "1a", 0.7406, 0.7941, 0.1471], ["O", "1a", 0.7437, 0.7927, 0.4539], ["O", "1a", 0.7985, 0.2932, 0.3985], ["O", "1a", 0.7907, 0.2887, 0.7013], ["O", "1a", 0.8404, 0.2917, 0.0485]], "relaxed_in": "r²SCAN+U (U = 1 eV on Cr and 1 eV on V)", "starting_structure": "a calculated one from the Materials Project"}, "ground_state": {"method": "r²SCAN+U", "program": "dft", "energy_above_hull_meV_per_atom": 9, "band_gap_eV": 1.17, "magnetic_order": "antiferromagnetic"}, "run_times": {"this_property": ["HSE06 single point with band energies (40 atoms, 24 k-points, bands at 5 k-points, spin-polarised): 5.3 min on 32 vCPUs (Intel Xeon)."]}}